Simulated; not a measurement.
{"formula": "C6H9NO3", "space_group": "Pca2_1", "property": "band gap", "method": {"name": "HSE06, without phonons or spin–orbit coupling, but for the values that name the coupling", "program": "dft", "known_error": "In our tests on crystals of molecules or rare-gas atoms, HSE06's gap was 2 to 4.6 eV narrower than our G₀W₀'s and 3.8 narrower than one measured band gap, though 0.3 above one edge of absorption."}, "notes": ["HSE06's band edges were sought on its k-mesh, at points where the ground state's bands lie at or near their edges, and where its own levels pointed to a narrower gap. So a place that symmetry doesn't fix is usually taken from those bands, and is only rough.", "Coordinates of k are in the reciprocal axes of the conventional cell."], "values": {"band_gap_eV": 6.2, "gap_type": "indirect", "valence_top_at": "zone-boundary point k = (0, 0.5, 0)", "conduction_bottom_at": "Γ", "least_direct_gap_eV": 6.23, "least_direct_gap_at": "near k = (0, 0.39, 0)", "band_gap_with_spin_orbit_eV": 6.2}, "structure": {"cell": {"a": 8.628, "b": 9.992, "c": 7.579}, "sites": [["C", "4a", -0.0014, 0.1732, 0], ["C", "4a", 0.0041, 0.7969, 0.697], ["C", "4a", 0.0359, 0.3015, 0.8962], ["C", "4a", 0.0487, 0.2754, 0.7008], ["C", "4a", 0.1523, 0.8911, 0.4387], ["C", "4a", 0.1419, 0.5725, 0.2391], ["H", "4a", 0.027, 0.8882, 0.7717], ["H", "4a", 0.0957, 0.1057, 0.9721], ["H", "4a", 0.0957, 0.7255, 0.73], ["H", "4a", 0.1059, 0.244, 0.2423], ["H", "4a", 0.1376, 0.5589, 0.5083], ["H", "4a", 0.1459, 0.343, 0.943], ["H", "4a", 0.153, 0.9114, 0.2968], ["H", "4a", 0.169, 0.9863, 0.5062], ["H", "4a", 0.2512, 0.8268, 0.4685], ["O", "4a", 0.0604, 0.6469, 0.1144], ["O", "4a", 0.1311, 0.2002, 0.6225], ["O", "4a", 0.2471, 0.4989, 0.1935], ["N", "4a", 0.0859, 0.5984, 0.3986]], "relaxed_in": "r²SCAN+rVV10", "starting_structure": "a measured one from the Crystallography Open Database"}, "ground_state": {"method": "r²SCAN+rVV10", "program": "dft", "energy_above_hull_meV_per_atom": 141, "band_gap_eV": 5.05, "magnetic_order": "none"}, "notes_on_the_results": {"notes": ["Spin–orbit coupling doesn't change the gap in r²SCAN on this structure, and so is taken not to change HSE06's.", "The remaining notes are on the crystal's structure and ground state.", "Its volume ends 8% smaller than in the measured structure from which it began. The calculation leaves out thermal and zero-point expansion."]}, "run_times": {"this_property": ["HSE06 single point with band energies (76 atoms, 8 k-points, bands at 5 k-points): 69 s on 16 vCPUs (Intel Xeon).", "r²SCAN single point, 2 runs (76 atoms): 12 s (3×3×3 k-mesh) and 15 s (72 k-points) on 16 vCPUs.", "r²SCAN single point with band energies, 3 runs (76 atoms, 3×3×3 k-mesh): from 10 s (bands at 7 k-points) to 27 s (bands at 43 k-points) on 16 vCPUs, summing to 62 s.", "r²SCAN+SOC single point with band energies (76 atoms, 3×3×3 k-mesh, with a search for the band edges over many further k-points): 4.5 min on 16 vCPUs (Intel Xeon).", "Together these used 1.9 vCPU-hours.", "Of these, the runs added for a study of the band edges with spin–orbit coupling (methods run: r²SCAN, r²SCAN+SOC) used 96 vCPU-minutes.", "A calculation may also rest on runs that weren't added for it."]}}